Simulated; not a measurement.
{"formula": "V12MoSn3", "space_group": "Pmmm", "property": "orbital make-up of the electronic states", "method": {"name": "r²SCAN, with Löwdin's projections of the states", "program": "our DFT code", "known_error": "In our tests on 61 crystals, our DFT code and VASP agreed within 0.05 eV on a centre and 1 point on a share nine times in ten, but another choice of orbitals often changes a share by 10 to 60% of itself, and typically moves a centre by 0.1 eV, or by 0.3 for an early metal's d and 0.7 for a metal's p."}, "notes": ["Our DFT code projects the states on free atoms' orbitals, made orthogonal by Löwdin's method, and our own script averages over energy, so counts and shares are approximate.", "A shell's centre is the mean energy of the middle 80% of its filled states, over all its element's atoms, and its marks are the means around their 10% and 90% points. Its count includes its share of the bonds, so a formally empty shell has one too.", "Energies are from the Fermi level, and states are counted down to −17 eV. A shell may have gaps between its marks, so its centre is a mean and needn't be a level. Weight in a distant band can pull a mark far out, and the centre too.", "Densities of states are of both spins, and are converged to about 5%, except beside narrow peaks and in dips. Those at the Fermi level are averaged over about 0.1 eV, so beside a steep edge they take in its tail.", "The rest of the states lies in shells that aren't named, such as most elements' outer s, or in no orbital, as between the atoms. Most metals' empty p shells aren't projected on, so their neighbours' counts and shares take in part of that weight.", "These states are calculated without spin–orbit coupling, which would split Sn 5p."], "caution": "The crystal's structure or ground state is in some doubt; see the notes after the results.", "values": {"filled_shells": {"V 3d": {"electrons_per_atom": 4.0, "centre_eV": -1.44, "lower_mark_eV": -3.4, "upper_mark_eV": -0.3}, "Mo 4d": {"electrons_per_atom": 5.4, "centre_eV": -2.28, "lower_mark_eV": -3.5, "upper_mark_eV": -0.8}, "Sn 5s": {"electrons_per_atom": 1.3, "centre_eV": -8.57, "lower_mark_eV": -9.4, "upper_mark_eV": -5.6}, "Sn 5p": {"electrons_per_atom": 3.2, "centre_eV": -3.44, "lower_mark_eV": -5.2, "upper_mark_eV": -1.5}}, "states_at_the_fermi_level_per_eV_per_atom": 1.04, "mean_states_per_eV_per_atom_in_ranges_from_the_fermi_level": {"−1.5 to 0 eV": 1.33, "−0.3 to 0 eV": 1.19, "0 to 0.3 eV": 0.77, "0 to 1.5 eV": 0.83}, "shares_at_the_fermi_level_percent": {"V 3d": 87, "Sn 5p": 2, "Mo 4d": 2, "the rest": 8}, "states_at_the_fermi_level_per_eV_per_atom_of_its_element": {"V 3d": 1.21, "Mo 4d": 0.34, "Sn 5s": 0.016, "Sn 5p": 0.12}}, "structure": {"cell": {"a": 4.911, "b": 4.929, "c": 9.801}, "sites": [["V", "2i", 0.26, 0, 0], ["V", "2j", 0.2507, 0, 0.5], ["V", "2r", 0, 0.5, 0.1176], ["V", "2r", 0, 0.5, 0.3717], ["V", "4v", 0.5, 0.2592, 0.2408], ["Mo", "1f", 0.5, 0.5, 0], ["Sn", "1h", 0.5, 0.5, 0.5], ["Sn", "2q", 0, 0, 0.2489]], "relaxed_in": "r²SCAN", "starting_structure": "a calculated one from the Alexandria database"}, "ground_state": {"method": "r²SCAN", "program": "our DFT code", "energy_above_hull_meV_per_atom": 44, "magnetic_order": "antiferromagnetic"}, "notes_on_the_results": {"notes": ["Within 1.5 eV of the Fermi level the density of states, per eV and atom and averaged over about 0.1 eV, is highest (1.51) at −0.65 eV. It stays above half of that from −1.98 to +0.13 eV, which reaches beyond those 1.5 eV. Within 1.5 eV of the Fermi level it is lowest (0.67) at +0.35 eV.", "The remaining notes are on the crystal's structure and ground state.", "DFT often gives a metal weak moments that the real one lacks, so this one's may not be real.", "In its magnetic order, a distortion strains the crystal by up to 0.3% and shifts atoms by up to 0.02 Å, which is averaged out in the structure that is given."]}, "run_times": {"this_property": ["Our DFT code, r²SCAN single point with density of states (16 atoms, 196 k-points, 1,274-point k-mesh for the density of states, spin-polarised): 7.1 min on 16 vCPUs (AMD EPYC)."]}}